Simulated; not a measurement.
{"formula": "ZrSe2", "space_group": "P-3m1", "property": "electronic permittivity and Born charges", "method": {"name": "HSE06 perturbation theory, with the ions held, on the structure from r²SCAN+rVV10", "program": "dft", "known_error": "In our tests of HSE06 on 19 crystals without moments, the electronic permittivity was typically 2% from the measured one, and at worst 35% too low."}, "notes": ["The indices and the reflectance, at normal incidence, hold well below the gap and above the vibrations, and the polarisability is by Clausius and Mossotti's relation. A single permittivity is a mean over directions, and the single index and the reflectance follow from the mean electronic permittivity. The principal indices are listed lowest first, and the birefringence is their spread.", "Tensors have x along a and y in the plane of a and b, and a Born tensor is that of the atom at its site's listed position, with a row for each direction of the field.", "The structure's stability wasn't tested in HSE06."], "caution": "Some of these results are doubtful; see the notes after them.", "values": {"electronic_permittivity": 9.54, "refractive_index": 3.09, "principal_refractive_indices": [2.459, 3.36, 3.36], "birefringence": 0.901, "reflectance_below_the_gap": 0.261, "electronic_polarisability_Å3_per_formula_unit": 13.6, "electronic_permittivity_tensor": [[11.3, 0, 0], [0, 11.3, 0], [0, 0, 6.05]], "born_charges_e": [{"site": "Zr", "mean": 5.27, "tensor": [[6.95, 0, 0], [0, 6.95, 0], [0, 0, 1.9]]}, {"site": "Se", "mean": -2.63, "tensor": [[-3.48, 0, 0], [0, -3.48, 0], [0, 0, -0.95]]}]}, "structure": {"cell": {"a": 3.788, "c": 6.183}, "sites": [["Zr", "1a", 0, 0, 0], ["Se", "2d", "1/3", "2/3", 0.2537]], "relaxed_in": "r²SCAN+rVV10", "starting_structure": "a calculated one from the Materials Project"}, "ground_state": {"method": "r²SCAN+rVV10", "program": "dft", "energy_above_hull_meV_per_atom": 0, "magnetic_order": "none"}, "notes_on_the_results": {"notes": ["Where the gap without exact exchange is narrow or closed, as it is here, HSE06's electronic permittivity can be far off.", "The remaining notes are on the crystal's structure and ground state.", "At its size, the gap in r²SCAN+rVV10 is typically 20 to 40% too narrow, by our tests, and can be under half the real one."]}, "run_times": {"this_property": ["HSE06 single point (3 atoms, 144 k-points): 12 s on 16 vCPUs (AMD EPYC).", "HSE06 DFPT permittivity and Born charges with their ground state (3 atoms, 144 k-points, 1,568-point k-mesh for the field's response in a reduced basis, 32-point k-mesh for the exact exchange in that response): 3.7 min on 16 vCPUs (AMD EPYC).", "Together these used 62 vCPU-minutes."]}}